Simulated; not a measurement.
{"formula": "VZn5", "space_group": "Cmmm", "property": "magnetocrystalline anisotropy and orbital moments", "method": {"name": "r²SCAN with spin–orbit coupling, in the projected form, by second variation, summed by tetrahedra", "program": "dft", "known_error": "On 20 ferromagnetic metals in our tests, given their measured structures and orders, it had the measured easy direction for 16 and the anisotropy constant within a factor of two for 10, but another order can reverse its sign. r²SCAN has no unique form for spins that can tilt. On 60 random magnets with small cells, in the DFT code but with smearing, older PAW data and coarser k-meshes, the spin–orbit part in its multicollinear form, which we trust less, differed from the projected form's by a median of 21%, and had the other sign for 6. In the projected form, second variation came within 10% of self-consistent runs for 56 of the 58 of those that had both."}, "notes": ["The anisotropy is for 0 K, and includes the dipolar energy. We haven't tested the orbital moments against measurements.", "The remaining notes are on the crystal's structure and ground state.", "r²SCAN can give a metal moments that are too large, or that the real one lacks, and can choose the wrong order."], "values": {"anisotropy_constant_MJ_per_m3": 0.081, "anisotropy_energy_meV_per_magnetic_atom": 0.043, "easy_axis": "b", "hard_axis": "a", "direction_is_clear_of_the_k_point_error": true, "orbital_moments_μB": {"spins along b": {"V": -0.034}, "spins along c": {"V": -0.03}}}, "structure": {"cell": {"a": 3.866, "b": 11.047, "c": 3.946}, "sites": [["V", "2a", 0, 0, 0], ["Zn", "2c", 0.5, 0, 0.5], ["Zn", "4i", 0, 0.3272, 0], ["Zn", "4j", 0, 0.1648, 0.5]], "relaxed_in": "r²SCAN", "starting_structure": "a calculated one from the Alexandria database"}, "ground_state": {"method": "r²SCAN", "program": "dft", "energy_above_hull_meV_per_atom": 24, "magnetic_order": "antiferromagnetic"}, "notes_on_the_results": {"notes": ["In the calculated order, spins are parallel out to 3.87 Å, and opposed in all of the V–V pairs at 3.95 Å and in all at 5.52 Å. The real crystal's pattern can be another.", "Spin–orbit coupling is added to the collinear state by second variation. In r²SCAN the spin moments within atomic spheres are V ±1.93 μB.", "The easiest direction is b. Spins along c cost 0.043 meV per magnetic atom more, and along a, the hardest, 0.050. The barrier between the first two is K = 0.081 MJ/m³, to within about 0.004 from the k-points and how they are summed.", "In meV per magnetic atom, the energy along c less that along b is made of +0.0311 from spin–orbit coupling in second variation with smearing, +0.0010 from removing the smearing and +0.0104 from the dipolar fields between the atoms (without a sample's shape). Half the change in each element's spin–orbit energy is V +0.0361, Zn −0.0045. That splits what two elements cause together equally between them, and would add up to the first part if second order were exact.", "Orbital moments are means over a site's atoms, projected on orthogonalised (Löwdin) atomic orbitals, in second variation, and positive where parallel to the atom's spin.", "The dipolar part is summed over the spin density of the run without spin–orbit coupling. It leaves out each atom's field on itself, taking an atom to be all the points that lie nearest to it. With touching spheres as the atoms, it would be +0.0107 meV per magnetic atom, in place of +0.0104.", "In its projected form, r²SCAN sees the spin density only along the direction that is being tested, so a tilt of the spins away from that direction has no exchange field.", "The finest k-mesh has 2,400 points. The directions' energies are summed on it by tetrahedra, which have no smearing but converge more slowly with the k-mesh. The density, the spin and orbital moments and the elements' shares have a Gaussian smearing of 0.1 eV. The PAW data and the cutoff, of 429 eV, are the defaults of the DFT code."]}, "run_times": {"this_property": ["r²SCAN single point (12 atoms, 300 k-points, spin-polarised): 32 s on 4 vCPUs (Intel Xeon).", "NumPy and SciPy, dipolar sum over the spin density: 7 s on 4 vCPUs (Intel Xeon).", "r²SCAN single point with force-theorem magnetic anisotropy, continued from the converged state (12 atoms, 300 k-points, 2,400-point k-mesh for the non-self-consistent bands, spin-polarised): 7.0 min on 4 vCPUs (Intel Xeon).", "Together these used 31 vCPU-minutes."]}}